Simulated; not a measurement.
{"material": "amorphous Hf₀.₆Al₀.₄O₁.₈ on GaSb", "family": "amorphous insulators on silicon, germanium and other cubic channels", "design": {"channel": "GaSb", "host": "Hf", "guest": "Al", "share": 0.4, "nitrogen": 0}, "what": "one cell of amorphous Hf₀.₆Al₀.₄O₁.₈", "formula": "Al16Hf24O72", "method": "Quenched from the melt with the learned potential PET-MAD, which also gave the vibrations, and relaxed with its cell in r²SCAN (our DFT code). The gap with vibrations is from one snapshot, so its difference from the gap at rest is noisy. A gap is at Γ. It passes over one filled level for every 20 anions, and up to as many empty ones that are spread over fewer than ten atoms. The optical permittivity is from r²SCAN in VASP.", "check_against_measurements": {"summary": "This method failed its check, against internal photoemission from one group on 12 channels and photoemission from seven groups on silicon. Between channels, a change in the insulator's conduction edge over the channel's valence edge was 0.68 eV off (root mean square), where 0.5 was allowed and predicting no change gives 0.70. A change of insulator was 0.69 eV off for electrons, against 0.64, and 0.87 for holes, against 0.92. Without silica, both were about twice as far off as predicting no change. Against internal photoemission, the conduction edges of insulators other than silica lay 0.5 eV too low on silicon, on average, and 0.5 eV too high on germanium. Barriers for holes were 0.7 eV too high on average, and Al₂O₃'s and HfO₂'s on silicon 0.9 to 2.3 eV too high. Nine of the alloy channels weren't compared, SiGe among them. The channel's gap, which the barrier for electrons subtracts, is unchecked, as are the density, the permittivity and the bonds.", "properties": {}}, "caveats": ["By our own rule, a cell is partly crystallised if its cations' strongest Bragg peak is over half a perfect crystal's. Glassy ones have 0.15 to 0.4 of it, and some lie between.", "The hybrid's gaps of these glasses can miss those of real films by about 2 eV either way. Silica's is 9.9 eV against a measured 8.9 (Afanas'ev and Stesmans, 2000)."], "quench_ps": 14.1, "partly_crystallised": false, "density_g_cm3": 6.97, "optical_permittivity_zz": 3.605, "gap_ev": {"r2scan": 4.773, "hse06": 5.857, "dielectric_dependent_pbe0": 6.876, "dielectric_dependent_pbe0_with_vibrations": 6.692}, "cations": {"Al": {"anions_around": 4.562, "median_bond_angstrom": 1.815}, "Hf": {"anions_around": 6.417, "median_bond_angstrom": 2.117}}, "largest_force_left_ev_angstrom": 0.037, "structure_from_learned_potential": {"lattice_angstrom": [[11.218, 0.0, 0.0], [0.0, 11.218, 0.0], [0.0, 0.0, 11.218]], "sites_fractional": [["O", 0.656, 0.8506, 0.1542], ["Al", 0.067, 0.8012, 0.8631], ["Al", 0.7346, 0.1323, 0.0358], ["Al", 0.0672, 0.7168, 0.0972], ["Hf", 0.3331, 0.5955, 0.0071], ["O", 0.6465, 0.2787, 0.0581], ["O", 0.9982, 0.1859, 0.2129], ["O", 0.6865, 0.1102, 0.1898], ["Hf", 0.7829, 0.5877, 0.1682], ["O", 0.0949, 0.1349, 0.9082], ["O", 0.6288, 0.5271, 0.2131], ["Hf", 0.6408, 0.2016, 0.7802], ["Al", 0.504, 0.8559, 0.1273], ["O", 0.4845, 0.0907, 0.7547], ["O", 0.2999, 0.9647, 0.8871], ["O", 0.3227, 0.4377, 0.6391], ["O", 0.6591, 0.5374, 0.51], ["O", 0.0941, 0.9105, 0.7454], ["O", 0.0143, 0.7877, 0.4761], ["Al", 0.8927, 0.2927, 0.6586], ["Hf", 0.3123, 0.7465, 0.3415], ["Hf", 0.0097, 0.5903, 0.4502], ["Al", 0.1736, 0.5087, 0.26], ["Al", 0.4691, 0.8296, 0.5956], ["O", 0.4691, 0.2134, 0.5175], ["O", 0.4668, 0.2971, 0.8929], ["Hf", 0.3782, 0.2837, 0.3878], ["O", 0.3146, 0.6146, 0.1882], ["O", 0.7637, 0.3214, 0.3103], ["Al", 0.9973, 0.4676, 0.039], ["O", 0.1706, 0.6262, 0.3728], ["Hf", 0.9435, 0.8205, 0.6537], ["O", 0.8273, 0.9848, 0.0597], ["O", 0.5029, 0.2983, 0.2369], ["O", 0.0366, 0.4443, 0.3358], ["O", 0.0484, 0.6902, 0.7447], ["Hf", 0.493, 0.9621, 0.8783], ["O", 0.6838, 0.1262, 0.6319], ["Hf", 0.7268, 0.9856, 0.5321], ["O", 0.7074, 0.6569, 0.001], ["Hf", 0.7426, 0.6971, 0.4837], ["O", 0.8911, 0.645, 0.5843], ["Hf", 0.4588, 0.501, 0.2485], ["Hf", 0.4317, 0.434, 0.7818], ["O", 0.4578, 0.4412, 0.4219], ["O", 0.0997, 0.5572, 0.1234], ["O", 0.4442, 0.9991, 0.0677], ["O", 0.742, 0.5983, 0.7635], ["Hf", 0.2599, 0.8808, 0.0508], ["Hf", 0.1736, 0.3359, 0.6292], ["O", 0.7324, 0.8522, 0.3874], ["O", 0.086, 0.0559, 0.4235], ["O", 0.9094, 0.7223, 0.1057], ["O", 0.0678, 0.337, 0.9909], ["O", 0.1512, 0.7957, 0.2065], ["Hf", 0.2338, 0.2862, 0.9424], ["O", 0.4676, 0.6565, 0.3457], ["O", 0.6397, 0.0842, 0.919], ["O", 0.8239, 0.4264, 0.6437], ["O", 0.3567, 0.736, 0.5287], ["O", 0.9067, 0.9929, 0.5951], ["O", 0.4804, 0.8246, 0.7534], ["O", 0.3764, 0.8583, 0.2165], ["O", 0.3445, 0.2233, 0.0719], ["O", 0.8841, 0.1838, 0.005], ["O", 0.2441, 0.9069, 0.4013], ["O", 0.4707, 0.577, 0.8957], ["Al", 0.4572, 0.0876, 0.5998], ["Hf", 0.006, 0.0622, 0.083], ["Hf", 0.9302, 0.2973, 0.3263], ["O", 0.2824, 0.4008, 0.2765], ["O", 0.9346, 0.2487, 0.5103], ["O", 0.8318, 0.2242, 0.7872], ["O", 0.9008, 0.8213, 0.8464], ["O", 0.3016, 0.04, 0.5992], ["O", 0.2574, 0.2427, 0.7721], ["Al", 0.4876, 0.3084, 0.0513], ["Hf", 0.773, 0.9639, 0.2513], ["Hf", 0.4742, 0.5873, 0.5209], ["Hf", 0.7959, 0.8179, 0.9904], ["O", 0.8781, 0.4482, 0.1357], ["O", 0.428, 0.4535, 0.0764], ["O", 0.5258, 0.5702, 0.6938], ["O", 0.1985, 0.0342, 0.1258], ["O", 0.5992, 0.3662, 0.721], ["O", 0.2244, 0.2443, 0.4836], ["O", 0.0684, 0.8872, 0.0047], ["O", 0.5312, 0.9636, 0.5405], ["O", 0.421, 0.7743, 0.0112], ["O", 0.6412, 0.8521, 0.9006], ["Al", 0.6805, 0.4895, 0.6599], ["Al", 0.994, 0.1047, 0.5371], ["Al", 0.3409, 0.0938, 0.162], ["Hf", 0.196, 0.055, 0.7573], ["O", 0.5783, 0.7365, 0.5393], ["O", 0.0663, 0.4835, 0.5858], ["O", 0.9549, 0.9509, 0.2321], ["O", 0.9527, 0.5397, 0.9116], ["O", 0.0149, 0.3479, 0.7556], ["O", 0.767, 0.8271, 0.6198], ["Al", 0.9687, 0.2446, 0.885], ["Al", 0.6558, 0.2647, 0.2192], ["O", 0.0838, 0.1532, 0.6548], ["O", 0.7982, 0.0702, 0.3948], ["Al", 0.245, 0.0659, 0.4466], ["Hf", 0.6031, 0.6826, 0.839], ["Hf", 0.9436, 0.539, 0.7393], ["Hf", 0.074, 0.8904, 0.3478], ["O", 0.2713, 0.4569, 0.8985], ["O", 0.1828, 0.7167, 0.97], ["O", 0.8534, 0.6238, 0.3449], ["O", 0.3354, 0.1159, 0.3177]]}, "structure_after_r2scan": {"lattice_angstrom": [[10.758, 0.065, 0.238], [0.065, 11.753, -0.22], [0.238, -0.22, 11.066]], "sites_fractional": [["O", 0.6646, 0.8518, 0.1687], ["Al", 0.0717, 0.8099, 0.8617], ["Al", 0.7443, 0.12, 0.0198], ["Al", 0.0678, 0.693, 0.1023], ["Hf", 0.3275, 0.5847, 0.0064], ["O", 0.6592, 0.2705, 0.037], ["O", 0.0097, 0.1888, 0.2084], ["O", 0.6902, 0.1189, 0.1789], ["Hf", 0.7748, 0.5877, 0.1624], ["O", 0.1447, 0.1393, 0.925], ["O", 0.6207, 0.5058, 0.1831], ["Hf", 0.6375, 0.2225, 0.7956], ["Al", 0.5198, 0.8375, 0.1034], ["O", 0.4196, 0.0815, 0.7714], ["O", 0.2963, 0.9367, 0.8932], ["O", 0.3384, 0.4721, 0.6299], ["O", 0.6599, 0.5505, 0.5105], ["O", 0.1026, 0.9133, 0.7439], ["O", 0.0103, 0.7914, 0.4697], ["Al", 0.8909, 0.3154, 0.6574], ["Hf", 0.3119, 0.7346, 0.3388], ["Hf", 0.0011, 0.5918, 0.4483], ["Al", 0.1691, 0.4984, 0.2587], ["Al", 0.4576, 0.8281, 0.597], ["O", 0.4527, 0.2127, 0.5262], ["O", 0.4738, 0.3004, 0.8868], ["Hf", 0.3732, 0.2821, 0.3944], ["O", 0.3139, 0.6002, 0.1882], ["O", 0.7794, 0.3179, 0.3016], ["Al", 0.002, 0.463, 0.0195], ["O", 0.1661, 0.6178, 0.3675], ["Hf", 0.9427, 0.8301, 0.6547], ["O", 0.8296, 0.9856, 0.0588], ["O", 0.5086, 0.2983, 0.2256], ["O", 0.0259, 0.4422, 0.3372], ["O", 0.0517, 0.7046, 0.7401], ["Hf", 0.488, 0.9627, 0.8767], ["O", 0.6312, 0.1194, 0.6533], ["Hf", 0.7165, 0.9888, 0.5422], ["O", 0.7003, 0.6663, 0.0105], ["Hf", 0.7399, 0.7134, 0.4831], ["O", 0.886, 0.6602, 0.587], ["Hf", 0.4507, 0.4839, 0.2456], ["Hf", 0.4389, 0.441, 0.7775], ["O", 0.4618, 0.4329, 0.4197], ["O", 0.1051, 0.5428, 0.1175], ["O", 0.4437, 0.9768, 0.0687], ["O", 0.7451, 0.6024, 0.7734], ["Hf", 0.2603, 0.8661, 0.058], ["Hf", 0.1852, 0.3751, 0.638], ["O", 0.7426, 0.8659, 0.3965], ["O", 0.0933, 0.0554, 0.4406], ["O", 0.9093, 0.7214, 0.1086], ["O", 0.0727, 0.335, 0.9709], ["O", 0.1418, 0.7855, 0.2093], ["Hf", 0.2563, 0.2944, 0.9416], ["O", 0.4635, 0.6344, 0.3467], ["O", 0.6373, 0.0821, 0.9047], ["O", 0.8354, 0.4458, 0.6267], ["O", 0.3432, 0.7353, 0.5307], ["O", 0.9016, 0.9963, 0.5961], ["O", 0.4905, 0.8251, 0.7546], ["O", 0.3899, 0.8261, 0.2074], ["O", 0.3611, 0.1983, 0.061], ["O", 0.9039, 0.1594, 0.9726], ["O", 0.2482, 0.8985, 0.3903], ["O", 0.4908, 0.5523, 0.9148], ["Al", 0.4589, 0.0937, 0.6123], ["Hf", 0.0184, 0.0608, 0.0779], ["Hf", 0.945, 0.2869, 0.3405], ["O", 0.2763, 0.3925, 0.2812], ["O", 0.9367, 0.2371, 0.5231], ["O", 0.8222, 0.2431, 0.7781], ["O", 0.8957, 0.828, 0.8491], ["O", 0.2912, 0.0488, 0.5916], ["O", 0.2682, 0.2756, 0.7625], ["Al", 0.4909, 0.2983, 0.0528], ["Hf", 0.7637, 0.9782, 0.257], ["Hf", 0.468, 0.5828, 0.5225], ["Hf", 0.7992, 0.8201, 0.0051], ["O", 0.8696, 0.4576, 0.1107], ["O", 0.3882, 0.422, 0.0701], ["O", 0.5254, 0.5832, 0.7026], ["O", 0.202, 0.0167, 0.1445], ["O", 0.6099, 0.377, 0.7117], ["O", 0.2073, 0.2829, 0.4913], ["O", 0.0727, 0.899, 0.9994], ["O", 0.5165, 0.9599, 0.5472], ["O", 0.4229, 0.7479, 0.9981], ["O", 0.6233, 0.851, 0.939], ["Al", 0.6851, 0.5044, 0.6578], ["Al", 0.0039, 0.1069, 0.5692], ["Al", 0.346, 0.0848, 0.1581], ["Hf", 0.2147, 0.0478, 0.7694], ["O", 0.5665, 0.7382, 0.5268], ["O", 0.0726, 0.5096, 0.5889], ["O", 0.9515, 0.9672, 0.2384], ["O", 0.9759, 0.5563, 0.9088], ["O", 0.0178, 0.3591, 0.7463], ["O", 0.7573, 0.836, 0.6277], ["Al", 0.9967, 0.2285, 0.8562], ["Al", 0.6709, 0.2689, 0.204], ["O", 0.0587, 0.1428, 0.7137], ["O", 0.7588, 0.082, 0.4043], ["Al", 0.2594, 0.0421, 0.4379], ["Hf", 0.5912, 0.6847, 0.8555], ["Hf", 0.9443, 0.5607, 0.7389], ["Hf", 0.0676, 0.8971, 0.348], ["O", 0.269, 0.4676, 0.8821], ["O", 0.1773, 0.7135, 0.9749], ["O", 0.845, 0.6275, 0.3395], ["O", 0.3423, 0.1148, 0.3181]]}, "run_times": ["r²SCAN and HSE06 on the channel's crystal in our DFT code (8 atoms): 64 s on 16 vCPUs (AMD EPYC).", "melt, quench and vibrations of the glass with PET-MAD, 6 runs (112 atoms): 1,629 to 2,533 s each on 4 vCPUs (AMD EPYC).", "r²SCAN relaxation of the glass in our DFT code, 6 runs (112 atoms): 223 to 724 s each on 16 vCPUs (AMD EPYC, Intel Xeon).", "levels of the glass in our DFT code, once with HSE06 and twice with dielectric-dependent PBE0, 6 runs (112 atoms): 414 to 774 s each on 16 vCPUs (AMD EPYC, Intel Xeon).", "melt and quench of the insulator on the channel with PET-MAD, 10 runs (268 atoms): 626 to 1,908 s each on 16 vCPUs (AMD EPYC, Intel Xeon).", "r²SCAN relaxation of the stack in our DFT code, 10 runs (268 atoms): 408 to 962 s each on 16 vCPUs (AMD EPYC, Intel Xeon)."]}